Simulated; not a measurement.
{"formula": "CaCe2Br6", "space_group": "C2/m", "property": "band gap", "method": {"name": "HSE06, without phonons or spin–orbit coupling", "program": "dft", "known_error": "We have no test on such magnets, and in our tests on 44 magnetic insulators of 3d metals HSE06 missed the measured gap by 0.7 eV on average."}, "notes": ["The least direct gap is taken within one spin.", "Coordinates of k are in the reciprocal axes of the conventional cell.", "The remaining notes are on the crystal's structure and ground state.", "r²SCAN leaves the 4f electron of trivalent Ce at the Fermi level, which can make an insulator a metal. A partly filled 4f shell has several states in r²SCAN, and a calculation can end in one that is up to 0.1 eV per atom above the lowest.", "r²SCAN+rVV10 can choose the wrong magnetic order, or give one to a crystal that really has none."], "caution": "Some of these results are doubtful; see the notes after them.", "structure": {"cell": {"a": 15.195, "b": 4.108, "c": 9.813, "beta": 103.46}, "sites": [["Ca", "2a", 0, 0, 0], ["Ce", "4i", 0.3212, 0, 0.6417], ["Br", "4i", 0.0274, 0, 0.3027], ["Br", "4i", 0.3199, 0, 0.333], ["Br", "4i", 0.3634, 0, 0.9639]], "relaxed_in": "r²SCAN+rVV10", "starting_structure": "a calculated one from the Alexandria database"}, "values": {"band_gap_eV": 0.82, "gap_type": "between opposite spins", "valence_top_at": "zone-boundary point k = (1, 0, −0.5)", "conduction_bottom_at": "zone-boundary point k = (1, 0, 0)", "least_direct_gap_eV": 1.1, "least_direct_gap_at": "zone-boundary point k = (1, 0, −0.5)"}, "ground_state": {"method": "r²SCAN+rVV10", "program": "dft", "energy_above_hull_meV_per_atom": 31, "band_gap_eV": 0.47, "magnetic_order": "ferromagnetic", "kind_of_order_is_decided_in_this_method": false}, "notes_on_the_results": {"notes": ["The valence top is in the majority spin, and the conduction bottom in the other.", "HSE06's state is the lower of two that were found with the d or f orbitals filled differently, by 26 meV per atom.", "The remaining notes are on the crystal's structure and ground state.", "The magnetic order is undecided, since the states that were compared may fill their orbitals differently."]}, "run_times": {"this_property": ["HSE06 single point with band energies, 2 runs (9 atoms, 30 k-points, bands at 10 k-points, spin-polarised): 8.5 to 24 min each on 16 vCPUs (Intel Xeon).", "PBEsol+U single point, 2 runs (9 atoms, 10 k-points, spin-polarised): 32 s to 2.0 min each on 4 vCPUs (Intel Xeon).", "PBEsol+U search for the lowest filling of the orbitals (9 atoms, 10 k-points, spin-polarised, light settings): 1.7 min on 4 vCPUs (Intel Xeon).", "Together these used 8.8 vCPU-hours."]}}